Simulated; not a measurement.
{"formula": "LaCo4Ga8", "space_group": "I4/mmm", "property": "magnetic ground state among collinear orders", "method": {"name": "r²SCAN", "program": "dft", "known_error": "On metals of V to Ni other than oxides and halides in our tests, it told rightly whether a magnet has a net moment or is an antiferromagnet in 82 of 96, made strong magnets' net moments 14% too large on average, and gave moments to 13 of 22 that have no magnetic order. Its competing phases and elements may have used any of our builds. Put on one zero, their energies agreed within 0.13 meV per atom in nine of ten, but about one magnetic run in fifty ended in another state."}, "notes": ["The moments are spins alone, and a site's is that within a sphere whose radius is about 0.4 of its atom's shortest bond.", "A label such as Ga1 counts that element's sites, in the structure's order.", "Moments that are too large can reverse the polarisation's sign, as they do in iron.", "r²SCAN puts the magnetic metals Cr, Fe and Co too low in energy beside many of their compounds, so one that has been made can seem unstable, most of all where that element is among its competing phases.", "In our tests r²SCAN made most magnetic metals' net moments too large, a few by over half. A weak moment can be several times too large, and even a large one may not be real."], "caution": "Some of these results are doubtful; see the notes after them.", "structure": {"cell": {"a": 8.767, "c": 5.057}, "sites": [["La", "2a", 0, 0, 0], ["Co", "8f", 0.25, 0.25, 0.25], ["Ga", "8i", 0.3465, 0, 0], ["Ga", "8j", 0.2694, 0.5, 0]], "relaxed_in": "r²SCAN", "starting_structure": "a calculated one from the Alexandria database"}, "values": {"magnetic_order": "ferromagnetic", "kind_of_order_is_decided_in_this_method": false, "net_moment_μB_per_formula_unit": 5.37, "magnetisation_T": 0.32, "site_moments_μB": {"Co": 1.47, "Ga1": -0.03}, "spin_polarisation_at_fermi_level_percent": -37, "list_of_orders": [{"order": "parallel spins", "energy_meV_per_magnetic_atom": 0}, {"order": "spins opposed in none of the Co–Co pairs at 2.53 Å, half at 4.38 Å and 2/5 at 5.06 Å", "energy_meV_per_magnetic_atom": 2.9}, {"order": "spins opposed in none of the Co–Co pairs at 2.53 Å, all at 4.38 Å and 4/5 at 5.06 Å", "energy_meV_per_magnetic_atom": 19.4}, {"order": "spins opposed in all of the Co–Co pairs at 2.53 Å, all at 4.38 Å and none at 5.06 Å", "energy_meV_per_magnetic_atom": 28}]}, "ground_state": {"method": "r²SCAN", "program": "dft", "energy_above_hull_meV_per_atom": 76}, "notes_on_the_results": {"notes": ["By their coarse meshes of k-points, the list's energies can be several meV off.", "The polarisation is averaged over about 0.1 eV, and is negative since it favours the minority spin.", "The magnetic order is undecided, since the lowest states are too close to rank with confidence. The values are for one of them.", "This is the lowest state found from 11 collinear starts. The list's distances and energies, per Co, are from rougher runs with fewer k-points, on the structure relaxed from parallel spins. The list leaves out further states, from +38 up."]}}